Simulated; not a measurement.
{"formula": "RbMoH2Cl8", "space_group": "P-1", "property": "band gap", "method": {"name": "HSE06, without phonons or spin–orbit coupling", "program": "dft", "known_error": "In our one test on a magnet of a 4d or 5d metal HSE06's gap was about 2 eV wider than the measured one, and in 44 magnetic insulators of 3d metals it missed by 0.7 eV on average."}, "notes": ["The least direct gap is taken within one spin.", "HSE06's band edges were sought on its k-mesh, at points where the ground state's bands lie at or near their edges, and where its own levels pointed to a narrower gap. So a place that symmetry doesn't fix is usually taken from those bands, and is only rough.", "An atomic sphere holds only a third to three quarters of a 4d or 5d ion's spin.", "Coordinates of k are in the reciprocal axes of the conventional cell.", "The remaining notes are on the crystal's structure and ground state.", "r²SCAN+U+rVV10 can choose the wrong magnetic order, or give one to a crystal that really has none."], "caution": "The crystal's structure or ground state is in some doubt; see the notes after the results.", "values": {"band_gap_eV": 1.37, "gap_type": "indirect", "valence_top_at": "near k = (0.13, 0.49, 0.49)", "conduction_bottom_at": "Γ", "least_direct_gap_eV": 1.46, "least_direct_gap_at": "zone-boundary point k = (0, 0, 0.5)", "sizes_of_the_largest_moments_within_atomic_spheres_μB": {"Mo": 0.7}}, "structure": {"cell": {"a": 6.041, "b": 6.107, "c": 8.87, "alpha": 77.76, "beta": 76.92, "gamma": 77.62}, "sites": [["Rb", "1a", 0, 0, 0], ["Mo", "1b", 0, 0, 0.5], ["H", "2i", 0.4771, 0.7027, 0.2738], ["Cl", "2i", 0.177, 0.2043, 0.2632], ["Cl", "2i", 0.073, 0.2564, 0.6357], ["Cl", "2i", 0.355, 0.7677, 0.526], ["Cl", "2i", 0.5346, 0.6892, 0.1248]], "relaxed_in": "r²SCAN+U+rVV10 (U = 2.7 eV on Mo)", "starting_structure": "a calculated one from the Alexandria database"}, "ground_state": {"method": "r²SCAN+U+rVV10", "program": "dft", "energy_above_hull_meV_per_atom": 32, "band_gap_eV": 0.95, "magnetic_order": "ferromagnetic", "kind_of_order_is_decided_in_this_method": false}, "notes_on_the_results": {"notes": ["Both edges belong to the majority spin.", "The remaining notes are on the crystal's structure and ground state.", "The crystal's relaxation moved far from the starting structure.", "The magnetic order is undecided, since the lowest states are too close to rank with confidence.", "The gap in r²SCAN+U+rVV10 may be too narrow, but a U on Mo or W can also open a gap in a crystal that is really a metal."]}, "run_times": {"this_property": ["HSE06 single point with band energies, 2 runs (12 atoms, 32 k-points, bands at 5 k-points, spin-polarised): 23 to 44 s each on 16 vCPUs (AMD EPYC).", "PBEsol+U single point, 2 runs (12 atoms, 12 k-points, spin-polarised): 8 to 9 s each on 4 vCPUs (Intel Xeon).", "PBEsol+U search for the lowest filling of the orbitals (12 atoms, 12 k-points, spin-polarised, light settings): 73 s on 4 vCPUs (Intel Xeon).", "Together these used 24 vCPU-minutes."]}}